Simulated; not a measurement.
{"formula": "La3YCu2O8", "space_group": "P4mm", "property": "relaxed structure and formation energy", "method": {"name": "r²SCAN", "program": "dft", "known_error": "On oxides and halides in our tests, it missed measured formation enthalpies by 0.07 eV per atom and volumes by 1% on average. Its competing phases and elements may have used any of our builds. Put on one zero, their energies agreed within 0.13 meV per atom in nine of ten, but about one magnetic run in fifty ended in another state."}, "notes": ["A learned potential took the relaxation's first steps, and DFT finished it. No distortion of lower symmetry was looked for, except any that an order of spins or orbitals brings, so the crystal may be unstable against one.", "The hull is built from a list of measured and predicted phases of these elements, in the same method. Most of those were relaxed by a learned potential and then loosely by DFT, which in a few left the potential's cell as it was.", "In our tests the cohesive energies of 22 transition metals missed by 0.4 eV per atom on average, and a compound carries its elements' errors in proportion.", "A label such as La1 counts that element's sites, in the structure's order.", "The formation energy is relative to double hcp La, hcp Y (ferromagnetic in r²SCAN, unlike the real metal; the moments lower that metal by about 40 meV per Y atom), fcc Cu and O₂ molecules.", "Our list of phases has no other structure of this formula, so none was compared.", "Its gap is called direct or indirect in the zone of the magnetic cell, which is twice as large as the crystal's primitive cell and folds its bands.", "r²SCAN can choose the wrong magnetic order, or give one to a crystal that really has none."], "caution": "Some of these results are doubtful; see the notes after them.", "values": {"formation_energy_eV_per_atom": -2.886, "energy_above_hull_meV_per_atom": 17, "cohesive_energy_eV_per_atom": 6.2, "band_gap_eV": 0.11, "gap_is_direct": false, "least_direct_gap_eV": 0.66, "density_g_per_cm3": 6.53, "volume_Å3_per_atom": 13.83, "magnetic_order": "antiferromagnetic", "kind_of_order_is_decided_in_this_method": true, "net_moment_μB_per_formula_unit": 0.0, "dimensions_of_bonding": 3, "is_polar": true, "nearest_neighbours_Å": {"Cu–O": 1.98, "Y–O": 2.27, "La–O": 2.36}, "neighbours": {"La1, La2 and La3": "8 O (4 at 2.36 and 4 at 2.73 Å) [LaO₈ cube]", "Y": "8 O (4 at 2.27 and 4 at 2.63 Å) [YO₈ cube]", "Cu1 and Cu2": "4 O at 1.98 Å [CuO₄ square]", "O1": "2 Cu at 1.98 Å (180° apart) and 4 La at 2.73 Å", "O2": "4 La at 2.36 Å", "O3": "2 Cu at 1.98 Å (179° apart), 2 Y at 2.63 Å and 2 La at 2.73 Å", "O4": "2 Y at 2.27 Å and 2 La at 2.36 Å"}, "shortest_distances_of_other_pairs_Å": {"Y–Cu": 3.27, "La–Cu": 3.37, "La–Y": 3.62, "La–La": 3.76, "Y–Y": 3.95, "Cu–Cu": 3.95}, "lowest_mixture_of_other_formulas": [{"formula": "La2CuO4", "space_group": "I4/mmm", "share_of_atoms": 0.75, "formation_energy_eV_per_atom": -2.874, "structure_is_from": "the Materials Project"}, {"formula": "Y2O3", "space_group": "Ia-3", "share_of_atoms": 0.179, "formation_energy_eV_per_atom": -3.871, "structure_is_from": "the Materials Project"}, {"formula": "CuO", "space_group": "C2/c", "share_of_atoms": 0.071, "formation_energy_eV_per_atom": -0.771, "structure_is_from": "the Materials Project"}], "energy_above_that_mixture_meV_per_atom": 17}, "structure": {"cell": {"a": 3.952, "c": 12.393}, "sites": [["La", "1a", 0, 0, 0], ["La", "1a", 0, 0, 0.3035], ["La", "1b", 0.5, 0.5, 0.5125], ["Y", "1b", 0.5, 0.5, 0.8048], ["Cu", "1a", 0, 0, 0.6671], ["Cu", "1b", 0.5, 0.5, 0.1518], ["O", "2c", 0.5, 0, 0.1515], ["O", "2c", 0.5, 0, 0.4078], ["O", "2c", 0.5, 0, 0.665], ["O", "2c", 0.5, 0, 0.8953]], "relaxed_in": "r²SCAN", "before_relaxation": {"source": "a guess, made by putting other elements into another crystal's structure, and relaxing or resizing it with learned potentials", "space_group": "P4mm", "cell": {"a": 3.941, "c": 12.381}, "sites": [["La", "1a", 0, 0, 0], ["La", "1a", 0, 0, 0.3015], ["La", "1b", 0.5, 0.5, 0.5112], ["Y", "1b", 0.5, 0.5, 0.8039], ["Cu", "1a", 0, 0, 0.6672], ["Cu", "1b", 0.5, 0.5, 0.1508], ["O", "2c", 0.5, 0, 0.1507], ["O", "2c", 0.5, 0, 0.4066], ["O", "2c", 0.5, 0, 0.6638], ["O", "2c", 0.5, 0, 0.8948]]}}, "notes_on_the_results": {"notes": ["Through its 8 O, La1 shares a face with 1 La, edges with 4 La, 4 Y and 4 Cu, and corners with 4 La. Through its 8 O, La2 shares a face with 1 La, edges with 8 La and 4 Cu, and corners with 4 La. Through its 8 O, La3 shares a face with 1 Y, edges with 8 La and 4 Cu, and corners with 4 Y. Through its 8 O, Y shares a face with 1 La, edges with 4 La, 4 Y and 4 Cu, and corners with 4 La. Through its 4 O, Cu1 shares edges with 4 La and 4 Y, and corners with 4 Cu (Cu–O–Cu 179°). Through its 4 O, Cu2 shares edges with 8 La, and corners with 4 Cu (Cu–O–Cu 180°).", "The relaxed crystal is itself among the listed phases, one built by analogy with a form of La₃NdCu₂O₈.", "Without a U, the gap in r²SCAN of a compound with moments on an open d shell can be several times too narrow."]}, "run_times": {"relaxation_and_ground_state": ["The learned potential PET-MAD, first guess at the structure, which DFT may not use (14 atoms): 10 s on 4 vCPUs (AMD EPYC).", "r²SCAN single point, 7 runs (14 atoms): from 17 s (144 k-points, light settings) to 35 s (144 k-points, spin-polarised, light settings) on 4 vCPUs (AMD EPYC), summing to 3.0 min.", "r²SCAN single point, 9 runs (spin-polarised): from 22 s (14 atoms, 486 k-points) to 49 s (28 atoms, 100 k-points) on 16 vCPUs (AMD EPYC), summing to 4.4 min.", "r²SCAN relaxation, 4 runs (spin-polarised): from 18 s (14 atoms, 196 k-points, 6 steps) to 80 s (28 atoms, 100 k-points, 5 steps) on 16 vCPUs (AMD EPYC), summing to 2.5 min.", "r²SCAN single point with band energies, 3 runs (28 atoms, 100 k-points, spin-polarised): from 56 s (bands at 14 k-points) to 1.8 min (bands at 96 k-points) on 16 vCPUs (AMD EPYC), summing to 3.9 min.", "Together these used 3.1 vCPU-hours."]}}